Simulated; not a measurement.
{"formula": "NH4ZrSnF7", "space_group": "Pmna", "property": "electric field gradients and quadrupole couplings", "method": {"name": "r²SCAN", "program": "dft", "known_error": "In our tests on 74 crystals, 83 quadrupole couplings of various elements lay typically 10% from the measured ones, and within 25% four times in five, though small ones can be far off."}, "notes": ["The gradients are for atoms at rest. Vzz is the tensor's principal value of largest size. A coupling is the size of eQVzz/h, for the isotope's tabulated quadrupole moment Q (Stone, IAEA, INDC(NDS)-0833, 2021). A site's number counts its element's sites in the structure's order.", "Spin–orbit coupling is left out, which can move the gradients at and beside Sn. In our tests it moved some heavy elements' by next to nothing, and Bi's in Bi₂Se₃ by over half.", "Our tests had no ²H, and no ¹⁴N in a molecule. Where water or a CH₃, NH₃ or NH₄ group turns, a measured coupling is an average, and can be far smaller.", "The remaining notes are on the crystal's structure and ground state.", "The gap of a halide in r²SCAN is typically 25 to 35% too narrow, by our tests."], "values": {"sites": {"N": {"Vzz_1e21_V_per_m2": 0.42, "asymmetry": 0.78, "Vzz_axis": "at 36° to the line to its nearest atom, an H", "isotope": "14N", "quadrupole_coupling_size_MHz": 0.207, "highest_NQR_line_MHz": 0.195}, "H1": {"Vzz_1e21_V_per_m2": 2.81, "asymmetry": 0.01, "isotope": "2H", "quadrupole_coupling_size_MHz": 0.194, "highest_NQR_line_MHz": 0.146}, "H2": {"Vzz_1e21_V_per_m2": 3.23, "asymmetry": 0.02, "isotope": "2H", "quadrupole_coupling_size_MHz": 0.223, "highest_NQR_line_MHz": 0.168}, "Zr": {"Vzz_1e21_V_per_m2": -3.79, "asymmetry": 0.66, "isotope": "91Zr", "quadrupole_coupling_size_MHz": 16.2, "highest_NQR_line_MHz": 4.52}, "Sn": {"Vzz_1e21_V_per_m2": -20.7, "asymmetry": 0.19}, "F1": {"Vzz_1e21_V_per_m2": 6.31, "asymmetry": 0.51}, "F2": {"Vzz_1e21_V_per_m2": -6.07, "asymmetry": 0.67}, "F3": {"Vzz_1e21_V_per_m2": 5.58, "asymmetry": 0.1}, "F4": {"Vzz_1e21_V_per_m2": 7.22, "asymmetry": 0.23}, "F5": {"Vzz_1e21_V_per_m2": 8.53, "asymmetry": 0.0}, "F6": {"Vzz_1e21_V_per_m2": 7.65, "asymmetry": 0.16}}}, "structure": {"cell": {"a": 8.429, "b": 6.072, "c": 12.407}, "sites": [["N", "4g", 0.25, 0.2741, 0.25], ["H", "8i", 0.1566, 0.179, 0.2239], ["H", "8i", 0.213, 0.3729, 0.3115], ["Zr", "4h", 0, 0.251, 0.9173], ["Sn", "4h", 0, 0.2597, 0.5911], ["F", "4e", 0.1414, 0, 0], ["F", "4h", 0, -0.0021, 0.8092], ["F", "4h", 0, 0.3757, 0.073], ["F", "4h", 0, 0.3917, 0.4152], ["F", "4h", 0, 0.389, 0.76], ["F", "8i", 0.2338, 0.3428, 0.8963]], "relaxed_in": "r²SCAN", "starting_structure": "a measured one from the Crystallography Open Database"}, "ground_state": {"method": "r²SCAN", "program": "dft", "energy_above_hull_meV_per_atom": 0, "magnetic_order": "none"}, "notes_on_the_results": {"notes": ["By Löwdin's projections, N's p orbital along the axis of Vzz holds 1.40 electrons, and the two across it 1.41 each on average. These counts move charge from anions to cations, so they compare only between sites with like neighbours, and to about 0.03 electron. In our tests an imbalance of under 0.2 electron followed the gradient poorly."]}, "run_times": {"this_property": ["r²SCAN single point with electric field gradients (56 atoms, 72 k-points): 16 s on 16 vCPUs (AMD EPYC).", "r²SCAN single point (56 atoms, 72 k-points): 34 s on 16 vCPUs (AMD EPYC).", "Together these used 13 vCPU-minutes."]}}